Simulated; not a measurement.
{"formula": "AgNiCrF6", "space_group": "P-31c", "property": "band gap and magnetic moments under pressure", "method": {"name": "r²SCAN+U (U = 2.4 eV on Ni and 1 eV on Cr), from cells of slightly less and more volume with the shape and atoms relaxed, at 0 K", "program": "dft", "known_error": "In our tests of r²SCAN on nine mostly stiff crystals without moments, the gap's dE/d ln V was on average 1.0 eV from the measured one and its dE/dP 7 meV per GPa, though a soft crystal's error per GPa can be many times that, and those tests say nothing of a magnet's slopes."}, "notes": ["The remaining notes are on the crystal's structure and ground state.", "In our tests on five chlorides and bromides, the gap in r²SCAN with a U was up to 1.5 eV too narrow. We have tested no fluoride, whose gap may be several eV too narrow.", "r²SCAN+U can choose the wrong magnetic order, or give one to a crystal that really has none."], "caution": "The crystal's structure or ground state is in some doubt; see the notes after the results.", "values": {"gap_slope_with_pressure_meV_per_GPa": -85.8, "gap_slope_with_log_volume_eV": 4.52, "least_direct_gap_slope_with_log_volume_eV": 4.59, "log_moment_slope_with_log_volume": 0.02, "hydrostatic_bulk_modulus_GPa": 52.7}, "structure": {"cell": {"a": 5.212, "c": 10.395}, "sites": [["Ag", "2b", 0, 0, 0], ["Ni", "2c", "1/3", "2/3", 0.25], ["Cr", "2d", "2/3", "1/3", 0.25], ["F", "12i", 0.0134, 0.3723, 0.6485]], "relaxed_in": "r²SCAN+U (U = 2.4 eV on Ni and 1 eV on Cr)", "starting_structure": "a calculated one from the Alexandria database"}, "ground_state": {"method": "r²SCAN+U", "program": "dft", "energy_above_hull_meV_per_atom": 27, "band_gap_eV": 3.02, "magnetic_order": "ferrimagnetic", "kind_of_order_is_decided_in_this_method": false}, "notes_on_the_results": {"notes": ["With 2% less and more volume (steps of 0.02 in ln V), and the shape and atoms relaxed, in the same magnetic order, the pressure changes by +1.11 and −1.00 GPa, which is a bulk modulus of 52.7 GPa. Each 1% of volume changes a by 0.10% and c by 0.81%.", "The r²SCAN+U gap changes by −89 meV when squeezed and by +92 meV when stretched, so dE/d ln V is 4.52 eV and dE/dP is −85.8 meV per GPa.", "The least direct gap changes by −89 meV when squeezed and by +94 meV when stretched, so its dE/d ln V is 4.59 eV and its dE/dP is −87.1 meV per GPa.", "The integral of the spin density's size, which is 0.56 μB per atom, changes by −0.05% when squeezed and by +0.05% when stretched, so d ln m/d ln V is 0.02. The net moment doesn't change.", "The remaining notes are on the crystal's structure and ground state.", "The magnetic order is undecided, since the lowest states are too close to rank with confidence.", "The gap depends on the order: in r²SCAN+U and on the same k-points, another state, with opposed spins and no net moment, has a gap that is 0.16 eV wider."]}, "run_times": {"this_property": ["r²SCAN+U relaxation in a fixed cell, 5 runs (18 atoms, 196 k-points, spin-polarised): from 15 s (2 steps) to 53 s (3 steps) on 16 vCPUs (Intel Xeon), summing to 2.4 min.", "r²SCAN+U single point with band energies, 3 runs (18 atoms, 196 k-points, spin-polarised): from 19 s (bands at 32 k-points) to 28 s (bands at 35 k-points) on 16 vCPUs (Intel Xeon), summing to 68 s.", "Together these used 57 vCPU-minutes."]}}